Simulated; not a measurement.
{"material": "amorphous Sn₀.₈Lu₀.₂O₁.₉ on 4H-SiC", "family": "amorphous insulators on GaN and silicon carbide", "design": {"channel": "4H-SiC", "host": "Sn", "guest": "Lu", "share": 0.2, "nitrogen": 0}, "what": "one cell of amorphous Sn₀.₈Lu₀.₂O₁.₉", "formula": "Lu8Sn32O76", "method": "Quenched from the melt with the learned potential PET-MAD, which also gave the vibrations, and relaxed with its cell in r²SCAN (our DFT code). The gap with vibrations is from one snapshot, so its difference from the gap at rest is noisy. A gap is at Γ. It passes over one filled level for every 20 anions, and up to as many empty ones that are spread over fewer than ten atoms. The optical permittivity is from r²SCAN in VASP.", "check_against_measurements": {"summary": "Barriers for holes were compared with 18 photoemission values from three groups, mostly of simple oxides on GaN. A change of insulator within one group's values was 0.63 eV off, against 1.03 eV for predicting no change, but among the metal oxides alone it was hardly better than predicting no change. Barriers for electrons failed the same check (1.6 eV off, no better than no change), and oxynitrides, the interface's own dipole and the other properties are unchecked.", "properties": {"barrier for holes": {"bar": "missed, with an error in a change of 0.63 eV, where 0.5 was allowed and predicting no change gives 1.03", "least_change_taken_as_resolved": "0.65 eV"}}, "failed": {"barrier for electrons": "an error in a change of 1.63 eV, against a bar of 0.50 and 1.60 for predicting no change"}}, "known_limit": "Against 12 measured cases on GaN and SiC, ten of this method's conduction edges were within about 0.8 eV, as often high as low. MgO's was about 3 eV too low, and that of an oxide of Al and Ti 1.5 eV too high. So a change in the barrier for electrons between insulators was no better than predicting none.", "caveats": ["By our own rule, a cell is partly crystallised if its cations' strongest Bragg peak is over half a perfect crystal's. Glassy ones have 0.15 to 0.4 of it, and some lie between.", "The hybrid's gaps of these glasses can miss those of real films by about 2 eV either way. Silica's is 9.9 eV against a measured 8.9 (Afanas'ev and Stesmans, 2000), and MgO's barriers on GaN are 2.3 eV for holes and 0.1 for electrons, against a measured 1.2 and 2.8 (Supardan and colleagues, 2019)."], "quench_ps": 13.8, "partly_crystallised": false, "density_g_cm3": 6.545, "optical_permittivity_zz": 3.739, "gap_ev": {"r2scan": 1.858, "hse06": 2.899, "dielectric_dependent_pbe0": 3.8, "dielectric_dependent_pbe0_with_vibrations": 3.551}, "cations": {"Lu": {"anions_around": 6.625, "median_bond_angstrom": 2.274}, "Sn": {"anions_around": 5.562, "median_bond_angstrom": 2.056}}, "largest_force_left_ev_angstrom": 0.045, "structure_from_learned_potential": {"lattice_angstrom": [[11.766, 0.0, 0.0], [0.0, 11.766, 0.0], [0.0, 0.0, 11.766]], "sites_fractional": [["O", 0.2572, 0.4742, 0.3525], ["O", 0.7675, 0.2421, 0.0265], ["O", 0.4119, 0.6827, 0.3962], ["O", 0.7139, 0.4239, 0.3598], ["Sn", 0.3897, 0.985, 0.59], ["O", 0.6187, 0.6899, 0.6501], ["O", 0.7022, 0.5056, 0.7906], ["Sn", 0.699, 0.9061, 0.9464], ["Sn", 0.5557, 0.5336, 0.6847], ["Sn", 0.8725, 0.5903, 0.156], ["O", 0.067, 0.5363, 0.4985], ["Lu", 0.4618, 0.076, 0.9041], ["Sn", 0.0103, 0.8, 0.3317], ["O", 0.5106, 0.9131, 0.9993], ["Sn", 0.9351, 0.885, 0.0775], ["O", 0.2177, 0.3678, 0.8335], ["Sn", 0.0202, 0.3513, 0.1056], ["Sn", 0.8548, 0.3363, 0.3414], ["Sn", 0.1835, 0.9983, 0.2626], ["Sn", 0.1425, 0.9031, 0.5596], ["O", 0.8831, 0.3364, 0.5134], ["O", 0.1895, 0.3361, 0.1316], ["O", 0.8685, 0.8575, 0.2489], ["O", 0.2303, 0.7925, 0.0721], ["Sn", 0.0524, 0.3674, 0.5249], ["Sn", 0.7479, 0.1421, 0.1624], ["O", 0.1597, 0.7082, 0.3082], ["O", 0.9781, 0.363, 0.9355], ["O", 0.2036, 0.079, 0.1079], ["O", 0.0251, 0.9724, 0.6546], ["O", 0.4239, 0.3495, 0.48], ["Lu", 0.9162, 0.1836, 0.9293], ["O", 0.8294, 0.0186, 0.0498], ["O", 0.4163, 0.7597, 0.789], ["O", 0.1979, 0.1431, 0.3378], ["O", 0.0299, 0.3801, 0.346], ["Sn", 0.5612, 0.7242, 0.4776], ["Sn", 0.5069, 0.2508, 0.6021], ["O", 0.3114, 0.948, 0.9035], ["O", 0.4468, 0.5035, 0.8167], ["O", 0.1951, 0.2778, 0.5349], ["O", 0.6195, 0.2439, 0.2136], ["O", 0.5113, 0.8619, 0.5672], ["O", 0.2624, 0.5864, 0.1412], ["O", 0.5304, 0.2625, 0.8833], ["Sn", 0.9505, 0.9082, 0.7876], ["O", 0.3886, 0.3627, 0.0436], ["O", 0.6118, 0.3779, 0.6381], ["O", 0.8473, 0.1778, 0.2938], ["O", 0.5692, 0.5515, 0.4966], ["O", 0.78, 0.2603, 0.7943], ["O", 0.6482, 0.0658, 0.907], ["Sn", 0.4097, 0.5173, 0.44], ["Sn", 0.0658, 0.4491, 0.8158], ["O", 0.3885, 0.5704, 0.6122], ["O", 0.1546, 0.5448, 0.7017], ["Sn", 0.3837, 0.3495, 0.8673], ["O", 0.9391, 0.748, 0.73], ["O", 0.2585, 0.6585, 0.9003], ["O", 0.9917, 0.1902, 0.0931], ["O", 0.2418, 0.0395, 0.6546], ["Lu", 0.1932, 0.2088, 0.7177], ["Sn", 0.5655, 0.8308, 0.7324], ["O", 0.0521, 0.5214, 0.1452], ["Lu", 0.6741, 0.3588, 0.9315], ["O", 0.6558, 0.0022, 0.2139], ["O", 0.2933, 0.8992, 0.4828], ["O", 0.336, 0.9257, 0.2365], ["O", 0.3666, 0.28, 0.2548], ["O", 0.8561, 0.8319, 0.9166], ["O", 0.0208, 0.7723, 0.5042], ["O", 0.0468, 0.9244, 0.9391], ["O", 0.0347, 0.5904, 0.9099], ["O", 0.3792, 0.255, 0.7129], ["Sn", 0.7027, 0.8153, 0.2558], ["Sn", 0.3129, 0.2112, 0.1014], ["Sn", 0.1363, 0.6519, 0.0337], ["Sn", 0.4936, 0.9654, 0.1693], ["O", 0.871, 0.0564, 0.8035], ["O", 0.8676, 0.4124, 0.1805], ["Lu", 0.8354, 0.6411, 0.8418], ["Sn", 0.3633, 0.7911, 0.957], ["O", 0.4488, 0.1086, 0.0936], ["Lu", 0.3423, 0.7376, 0.2301], ["O", 0.9258, 0.5242, 0.7129], ["Sn", 0.0384, 0.6538, 0.6271], ["O", 0.7132, 0.8107, 0.0845], ["O", 0.037, 0.3242, 0.6915], ["O", 0.482, 0.9929, 0.7374], ["Lu", 0.6218, 0.6481, 0.0425], ["Sn", 0.1767, 0.0364, 0.9454], ["O", 0.6397, 0.147, 0.6128], ["Sn", 0.3243, 0.44, 0.1855], ["O", 0.3056, 0.178, 0.9269], ["O", 0.8004, 0.5771, 0.0024], ["O", 0.4503, 0.7017, 0.0717], ["O", 0.9809, 0.7198, 0.0931], ["O", 0.4227, 0.1323, 0.5012], ["O", 0.4703, 0.4897, 0.2696], ["O", 0.7099, 0.9208, 0.7485], ["Sn", 0.7156, 0.0975, 0.7519], ["O", 0.641, 0.7512, 0.8777], ["O", 0.7137, 0.6386, 0.2107], ["O", 0.5283, 0.8209, 0.2542], ["Sn", 0.6164, 0.4086, 0.2255], ["Sn", 0.2936, 0.6424, 0.7348], ["Lu", 0.7985, 0.3873, 0.6716], ["O", 0.6093, 0.4637, 0.0678], ["O", 0.7026, 0.7859, 0.4203], ["O", 0.0658, 0.9048, 0.1874], ["Sn", 0.3095, 0.2367, 0.4121], ["O", 0.0864, 0.9437, 0.3962], ["O", 0.1828, 0.7569, 0.6598], ["O", 0.9426, 0.6329, 0.312], ["O", 0.0878, 0.1397, 0.8514], ["Sn", 0.0968, 0.5484, 0.3236]]}, "structure_after_r2scan": {"lattice_angstrom": [[11.778, 0.086, -0.1], [0.086, 11.834, 0.067], [-0.1, 0.067, 11.678]], "sites_fractional": [["O", 0.2567, 0.472, 0.3522], ["O", 0.7681, 0.2433, 0.0292], ["O", 0.4134, 0.6815, 0.3928], ["O", 0.7081, 0.4152, 0.3546], ["Sn", 0.3883, 0.9864, 0.5876], ["O", 0.6158, 0.6892, 0.65], ["O", 0.7016, 0.5058, 0.7889], ["Sn", 0.6971, 0.9058, 0.9452], ["Sn", 0.5549, 0.5328, 0.6821], ["Sn", 0.8759, 0.5928, 0.1568], ["O", 0.0675, 0.5371, 0.5009], ["Lu", 0.4612, 0.0775, 0.9018], ["Sn", 0.0155, 0.8004, 0.3314], ["O", 0.5145, 0.9147, 0.9977], ["Sn", 0.9353, 0.8848, 0.0781], ["O", 0.2171, 0.3686, 0.837], ["Sn", 0.0188, 0.3534, 0.106], ["Sn", 0.8551, 0.3369, 0.3395], ["Sn", 0.1853, 0.9983, 0.2656], ["Sn", 0.1434, 0.9028, 0.5623], ["O", 0.8817, 0.3402, 0.5127], ["O", 0.1886, 0.3361, 0.128], ["O", 0.8717, 0.8589, 0.2511], ["O", 0.2303, 0.7938, 0.0691], ["Sn", 0.0504, 0.3703, 0.5272], ["Sn", 0.7489, 0.1387, 0.1634], ["O", 0.1622, 0.7059, 0.3075], ["O", 0.9764, 0.364, 0.9343], ["O", 0.2031, 0.0799, 0.1096], ["O", 0.0251, 0.9698, 0.6557], ["O", 0.422, 0.3503, 0.4798], ["Lu", 0.9162, 0.1835, 0.9299], ["O", 0.8328, 0.0208, 0.0515], ["O", 0.4165, 0.7589, 0.7858], ["O", 0.1973, 0.1422, 0.3404], ["O", 0.0301, 0.3804, 0.3485], ["Sn", 0.5618, 0.7251, 0.4749], ["Sn", 0.5045, 0.2515, 0.6028], ["O", 0.3117, 0.9488, 0.903], ["O", 0.4418, 0.5045, 0.812], ["O", 0.1934, 0.2799, 0.5365], ["O", 0.6126, 0.234, 0.2074], ["O", 0.5127, 0.8644, 0.5622], ["O", 0.2662, 0.5867, 0.1371], ["O", 0.53, 0.2643, 0.8849], ["Sn", 0.9508, 0.9074, 0.7883], ["O", 0.3884, 0.361, 0.0447], ["O", 0.6096, 0.3758, 0.6407], ["O", 0.8447, 0.1788, 0.2973], ["O", 0.5712, 0.5513, 0.4956], ["O", 0.7791, 0.2598, 0.7942], ["O", 0.6485, 0.0672, 0.9074], ["Sn", 0.4115, 0.5172, 0.4374], ["Sn", 0.0653, 0.4508, 0.817], ["O", 0.3873, 0.5708, 0.6072], ["O", 0.1557, 0.5456, 0.7045], ["Sn", 0.3831, 0.3511, 0.8675], ["O", 0.9389, 0.7487, 0.7307], ["O", 0.259, 0.66, 0.899], ["O", 0.9921, 0.1934, 0.0967], ["O", 0.2405, 0.0414, 0.6523], ["Lu", 0.1934, 0.2083, 0.7227], ["Sn", 0.5642, 0.8303, 0.7301], ["O", 0.0553, 0.5216, 0.1478], ["Lu", 0.6738, 0.3586, 0.9304], ["O", 0.6579, 0.9994, 0.2153], ["O", 0.2926, 0.8966, 0.4847], ["O", 0.3385, 0.9257, 0.2374], ["O", 0.3648, 0.2772, 0.2558], ["O", 0.8558, 0.8342, 0.9168], ["O", 0.0217, 0.7728, 0.5042], ["O", 0.0482, 0.9224, 0.9395], ["O", 0.0362, 0.5896, 0.912], ["O", 0.3791, 0.2549, 0.7144], ["Sn", 0.7074, 0.816, 0.2584], ["Sn", 0.3115, 0.2104, 0.1002], ["Sn", 0.1377, 0.6537, 0.033], ["Sn", 0.4958, 0.9634, 0.1689], ["O", 0.8716, 0.0561, 0.8013], ["O", 0.8693, 0.4163, 0.1806], ["Lu", 0.8289, 0.6442, 0.8384], ["Sn", 0.3617, 0.7911, 0.9528], ["O", 0.4457, 0.105, 0.093], ["Lu", 0.3441, 0.7383, 0.2261], ["O", 0.9249, 0.5271, 0.7116], ["Sn", 0.0392, 0.6555, 0.6289], ["O", 0.7178, 0.812, 0.0852], ["O", 0.0364, 0.326, 0.6938], ["O", 0.4792, 0.9898, 0.7375], ["Lu", 0.6246, 0.6495, 0.0467], ["Sn", 0.1762, 0.0332, 0.9481], ["O", 0.6348, 0.1447, 0.6136], ["Sn", 0.3201, 0.4375, 0.1845], ["O", 0.3035, 0.1776, 0.9248], ["O", 0.8019, 0.5815, 0.0021], ["O", 0.4524, 0.705, 0.0695], ["O", 0.9837, 0.7211, 0.0938], ["O", 0.4202, 0.1337, 0.501], ["O", 0.4678, 0.4849, 0.2674], ["O", 0.7063, 0.9215, 0.7494], ["Sn", 0.7152, 0.0973, 0.7526], ["O", 0.6439, 0.7495, 0.8769], ["O", 0.7197, 0.6427, 0.2139], ["O", 0.5324, 0.8189, 0.2549], ["Sn", 0.6079, 0.3966, 0.2215], ["Sn", 0.2966, 0.6387, 0.7346], ["Lu", 0.7996, 0.3886, 0.6719], ["O", 0.6117, 0.4648, 0.0672], ["O", 0.705, 0.7838, 0.4239], ["O", 0.0682, 0.9061, 0.1875], ["Sn", 0.3051, 0.2398, 0.4131], ["O", 0.0873, 0.9446, 0.3975], ["O", 0.1836, 0.7563, 0.6625], ["O", 0.9451, 0.6348, 0.3137], ["O", 0.086, 0.1381, 0.8534], ["Sn", 0.0972, 0.5485, 0.3259]]}, "run_times": ["r²SCAN and HSE06 on the channel's crystal in our DFT code (8 atoms): 8 s on 16 vCPUs (Intel Xeon).", "melt, quench and vibrations of the glass with PET-MAD, 6 runs (116 atoms): 1,547 to 3,059 s each on 4 vCPUs (AMD EPYC).", "r²SCAN relaxation of the glass in our DFT code, 6 runs (116 atoms): 256 to 1,118 s each on 16 vCPUs (AMD EPYC, Intel Xeon).", "levels of the glass in our DFT code, once with HSE06 and twice with dielectric-dependent PBE0, 6 runs (116 atoms): 497 to 1,240 s each on 16 vCPUs (AMD EPYC, Intel Xeon).", "melt and quench of the insulator on the channel with PET-MAD, 10 runs (267 atoms): 672 to 1,689 s each on 16 vCPUs (AMD EPYC, Intel Xeon).", "r²SCAN relaxation of the stack in our DFT code, 10 runs (363 atoms): 259 to 654 s each on 16 vCPUs (AMD EPYC, Intel Xeon)."]}